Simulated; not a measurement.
{"formula": "Ca(HF2)F", "space_group": "Cmce", "property": "relaxed structure and formation energy", "method": {"name": "r²SCAN", "program": "dft", "known_error": "On oxides and halides in our tests, it missed measured formation enthalpies by 0.07 eV per atom and volumes by 1% on average. Its competing phases and elements may have used any of our builds. Put on one zero, their energies agreed within 0.13 meV per atom in nine of ten, but about one magnetic run in fifty ended in another state."}, "notes": ["A learned potential took the relaxation's first steps, and DFT finished it. No distortion of lower symmetry was looked for, except any that an order of spins or orbitals brings, so the crystal may be unstable against one.", "The hull is built from a list of measured and predicted phases of these elements, in the same method. Most of those were relaxed by a learned potential and then loosely by DFT, which in a few left the potential's cell as it was.", "The formation energy leaves out zero-point energy, which matters with so much hydrogen.", "A label such as F1 counts that element's sites, in the structure's order.", "The formation energy is relative to fcc Ca, H₂ molecules and F₂ molecules.", "The gap of a halide in r²SCAN is typically 25 to 35% too narrow, by our tests."], "caution": "Some of these results are doubtful; see the notes after them.", "values": {"formation_energy_eV_per_atom": -3.212, "energy_above_hull_meV_per_atom": 20, "cohesive_energy_eV_per_atom": 4.62, "band_gap_eV": 8.48, "gap_is_direct": true, "least_direct_gap_eV": 8.48, "density_g_per_cm3": 3.07, "volume_Å3_per_atom": 10.6, "magnetic_order": "none", "dimensions_of_bonding": 3, "is_polar": false, "nearest_neighbours_Å": {"H–F": 1.14, "Ca–F": 2.26}, "neighbours": {"Ca": "9 F at 2.26 to 2.54 Å", "H": "2 F at 1.14 Å (178° apart)", "F1": "3 Ca (1 at 2.26, 1 at 2.28 and 1 at 2.30 Å)", "F2": "1 H at 1.14 Å and 3 Ca (1 at 2.44, 1 at 2.48 and 1 at 2.54 Å)"}, "shortest_distances_of_other_pairs_Å": {"Ca–Ca": 3.59}, "lowest_mixture_of_other_formulas": [{"formula": "Ca(HF2)2", "space_group": "Fddd", "share_of_atoms": 0.7, "formation_energy_eV_per_atom": -2.798, "structure_is_from": "the Materials Project"}, {"formula": "CaF2", "space_group": "Fm-3m", "share_of_atoms": 0.3, "formation_energy_eV_per_atom": -4.245, "structure_is_from": "the Materials Project"}], "energy_above_that_mixture_meV_per_atom": 20}, "structure": {"cell": {"a": 7.407, "b": 8.372, "c": 6.835}, "sites": [["Ca", "8f", 0, 0.1808, 0.141], ["H", "8d", 0.3238, 0, 0], ["F", "8f", 0, 0.0932, 0.8276], ["F", "16g", 0.1791, 0.1238, 0.4323]], "relaxed_in": "r²SCAN", "before_relaxation": {"source": "a calculated one from the Alexandria database", "space_group": "P2_1/c", "cell": {"a": 5.884, "b": 6.786, "c": 8.317, "beta": 134.69}, "sites": [["Ca", "4e", 0.0803, 0.1487, 0.2222], ["H", "4e", 0.3162, 0.545, 0.1644], ["F", "4e", 0.0569, 0.1601, 0.9352], ["F", "4e", 0.2819, 0.0169, 0.7638], ["F", "4e", 0.3571, 0.6112, 0.0446]]}}, "notes_on_the_results": {"notes": ["The crystal's relaxation moved far from the starting structure.", "The crystal's relaxation began in space group P2_1/c with 20 atoms in the primitive cell, and ended within 0.03 Å of the higher symmetry of space group Cmce.", "Through its 9 F, Ca shares faces with 2 Ca, edges with 5 Ca, and corners with 2 Ca.", "Another structure of this formula, one from Alexandria in space group P2_1/c, lies 6 meV per atom above the crystal.", "No moments survive from a start with parallel spins.", "The band gap is direct, at Γ. The valence bands are as high at the zone-boundary point k = (0, 1, 0), to within 0.01 eV. Here k is in the reciprocal axes of the conventional cell."]}, "run_times": {"relaxation_and_ground_state": ["The learned potential PET-MAD, first guess at the structure, which DFT may not use (20 atoms): 13 s on 4 vCPUs (AMD EPYC).", "r²SCAN single point (20 atoms, 48 k-points, spin-polarised): 18 s on 4 vCPUs (Intel Xeon).", "r²SCAN relaxation, 3 runs (20 atoms): from 6 s (48 k-points, 6 steps) to 16 s (48 k-points, 10 steps) on 16 vCPUs, summing to 35 s.", "r²SCAN single point with band energies (20 atoms, 48 k-points, bands at 111 k-points): 11 s on 16 vCPUs (Intel Xeon).", "r²SCAN single point with band energies (20 atoms, 48 k-points, bands at 10 k-points): 13 s on 4 vCPUs (Intel Xeon).", "Together these used 15 vCPU-minutes."]}}